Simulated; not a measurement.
{"formula": "Sc2MoFe3", "space_group": "P6_3/mmc", "property": "altermagnetism and spin splitting", "method": {"name": "r²SCAN", "program": "dft", "known_error": "Its classing of a given order agreed with a second analysis for all 137 antiferromagnets in our tests, so it is as sure as the calculated order and structure."}, "notes": ["The remaining notes are on the crystal's structure and ground state.", "r²SCAN puts the magnetic metals Cr, Fe and Co too low in energy beside many of their compounds, so one that has been made can seem unstable, most of all where that element is among its competing phases.", "r²SCAN can give a metal moments that are too large, or that the real one lacks, and can choose the wrong order."], "structure": {"cell": {"a": 5.11, "c": 8.162}, "sites": [["Sc", "4f", "1/3", "2/3", 0.0615], ["Mo", "2a", 0, 0, 0], ["Fe", "6h", 0.8279, 0.6558, 0.25]], "relaxed_in": "r²SCAN", "starting_structure": "a calculated one from the Alexandria database"}, "values": {"is_altermagnet": false, "largest_spin_moment_within_a_sphere_μB": 2.37}, "ground_state": {"method": "r²SCAN", "program": "dft", "energy_above_hull_meV_per_atom": 78, "magnetic_order": "antiferromagnetic"}, "notes_on_the_results": {"notes": ["In the calculated order, spins are parallel out to 2.64 Å, and opposed in all of the Fe–Fe pairs at 4.36 Å and in none at 4.43 Å. The real crystal's pattern can be another.", "It isn't an altermagnet, since an inversion takes one spin's atoms to the other's, which makes the two spins' bands the same at every k-point. None of the orders that were searched is one."]}}